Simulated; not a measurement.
{"formula": "Zr3N4", "space_group": "I-43d", "property": "core-level shift in X-ray photoemission", "of": {"line": "Zr 3d", "reference": "zirconium, in space group 194"}, "method": {"name": "r²SCAN without spin–orbit coupling, with a core electron taken out of one atom in a supercell of 56 atoms, and the valence electrons relaxed (ΔSCF). Our own script subtracts the reference crystal's result", "program": "VASP 6.6.1, with our DFT code and pydefect 0.10.1 for a charged supercell's images", "known_error": "In our tests on 31 lines of mostly covalent crystals with a gap and no oxygen or halogen, it missed the measured shifts by 0.3 eV on average, usually too high, and by about 0.9 in diamond, AlN and ZnS, while in ionic oxides most shifts were about 1 eV too high."}, "notes": ["The hole leaves the supercell charged. The screening part includes a correction of +0.22 eV for its periodic images, with the electrons' permittivity of 11.2 that our DFT code gives in r²SCAN.", "Counted from the valence band's top, as the known error's measurements of such crystals are too, a shift tells as much of that top as of the atom's charge. Counted from the Fermi level, as most spectra are, the line would lie higher by up to that top's real distance from the conduction band. The top is r²SCAN's, whose error differs between kinds of state, so a small shift between two crystals with unlike tops may be the functional's.", "A positive shift is a higher binding energy than the reference's. The initial-state part is from the level's depth in the ground state, and the screening part is positive where the hole is screened less well than in the reference. Satellites, vibrations and surfaces are left out.", "The level's depth is from the crystal's own cell, and the screening part from two runs of the supercell with the same settings, with the hole and without. There the hole's atom is a species of its own, and the others may have softer PAW files.", "The reference was calculated at its measured structure.", "The remaining notes are on the crystal's structure and ground state.", "The measured crystal that matches it was made under high pressure, and may be only metastable at normal pressure.", "A real form can lie above another if it is made at high pressure or temperature. DFT can also misrank two forms, as r²SCAN puts rutile above anatase, and hcp Co above bcc."], "caution": "The crystal's structure or ground state is in some doubt; see the notes after the results.", "structure": {"cell": {"a": 6.776}, "sites": [["Zr", "12a", 0.375, 0, 0.25], ["N", "16c", 0.0647, 0.0647, 0.0647]], "relaxed_in": "r²SCAN", "starting_structure": "a measured one from the Crystallography Open Database"}, "values": {"binding_energy_from_the_valence_band_top_eV": 179.79, "binding_energy_shift_eV": 0.99, "initial_state_part_eV": -0.18, "screening_part_eV": 1.18, "counted_from": "the valence band's top", "reference_counted_from": "the Fermi level"}, "ground_state": {"method": "r²SCAN", "program": "our DFT code", "energy_above_hull_meV_per_atom": 61, "magnetic_order": "none"}, "notes_on_the_results": {"notes": ["The remaining notes are on the crystal's structure and ground state.", "The crystal lies 61 meV per atom above another structure of this formula, one from the Materials Project in space group Pnma.", "At its size, the gap in r²SCAN is typically 20 to 40% too narrow, by our tests, and can be under half the real one."]}, "run_times": {"this_property": ["Our DFT code, r²SCAN DFPT permittivity and Born charges with their ground state (14 atoms, 6×6×6 k-mesh, 6×6×6 k-mesh for the density and further k-points of its own for the field's response): 10 s on 16 vCPUs (AMD EPYC).", "pydefect, image-charge correction: 2 s on 4 vCPUs (Intel Xeon).", "Its runs, timed or not, include those on its reference."]}}